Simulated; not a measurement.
{"formula": "SrLa2Mn3O9", "space_group": "P-3c1", "property": "relaxed structure and formation energy", "method": {"name": "r²SCAN+U (U = 1.7 eV on Mn)", "program": "dft", "known_error": "On oxides and halides with a U in our tests, it missed measured formation enthalpies by 0.03 eV per atom and volumes by 1% on average. Its competing phases and elements may have used any of our builds. Put on one zero, their energies agreed within 0.13 meV per atom in nine of ten, but about one magnetic run in fifty ended in another state."}, "notes": ["A learned potential took the relaxation's first steps, and DFT finished it. No distortion of lower symmetry was looked for, except any that an order of spins or orbitals brings, so the crystal may be unstable against one.", "The hull is built from a list of measured and predicted phases of these elements, in the same method. Most of those were relaxed by a learned potential and then loosely by DFT, which in a few left the potential's cell as it was.", "The energies of the metals with a U, and of O₂, F₂ and Cl₂, each have a shift that is fitted to measured formation enthalpies.", "The states at the Fermi level are averaged over about 0.1 eV.", "A label such as Mn1 counts that element's sites, in the structure's order.", "The formation energy is relative to fcc Sr (ferromagnetic in r²SCAN, unlike the real metal; the moments lower that metal by about 8 meV per Sr atom), double hcp La, Mn's fitted energy and O₂'s fitted energy.", "r²SCAN+U can choose the wrong magnetic order, or give one to a crystal that really has none."], "caution": "Some of these results are doubtful; see the notes after them.", "structure": {"cell": {"a": 5.512, "c": 13.348}, "sites": [["Sr", "2a", 0, 0, 0.25], ["La", "4d", "1/3", "2/3", 0.0852], ["Mn", "2b", 0, 0, 0], ["Mn", "4d", "1/3", "2/3", 0.3327], ["O", "6f", 0.4627, 0, 0.25], ["O", "12g", 0.1182, 0.3365, 0.9198]], "relaxed_in": "r²SCAN+U (U = 1.7 eV on Mn)", "before_relaxation": {"source": "a calculated one from the Alexandria database", "space_group": "P-3c1", "cell": {"a": 5.59, "c": 13.46}, "sites": [["Sr", "2a", 0, 0, 0.25], ["La", "4d", "1/3", "2/3", 0.085], ["Mn", "2b", 0, 0, 0], ["Mn", "4d", "1/3", "2/3", 0.3328], ["O", "6f", 0.4542, 0, 0.25], ["O", "12g", 0.1079, 0.3379, 0.9201]]}}, "values": {"formation_energy_eV_per_atom": -2.884, "energy_above_hull_meV_per_atom": 0, "band_gap_eV": 0.0, "states_at_fermi_level_per_eV_per_atom": 0.07, "unenhanced_sommerfeld_coefficient_mJ_per_K2_per_mol_of_atoms": 0.17, "density_g_per_cm3": 6.38, "volume_Å3_per_atom": 11.71, "magnetic_order": "ferromagnetic", "kind_of_order_is_decided_in_this_method": true, "net_moment_μB_per_formula_unit": 11.0, "dimensions_of_bonding": 3, "is_polar": false, "nearest_neighbours_Å": {"Mn–O": 1.95, "La–O": 2.48, "Sr–O": 2.55}, "neighbours": {"Sr": "12 O (3 at 2.55, 6 at 2.79 and 3 at 2.96 Å) [SrO₁₂ cuboctahedron]", "La": "12 O at 2.48 to 3.03 Å [LaO₁₂ cuboctahedron]", "Mn1": "6 O at 1.95 Å [MnO₆ octahedron]", "Mn2": "6 O (3 at 1.95 and 3 at 1.98 Å) [MnO₆ octahedron]", "O1": "2 Mn at 1.95 Å (168° apart), 2 Sr at 2.55 and 2.96 Å and 2 La at 2.72 Å", "O2": "2 Mn at 1.95 and 1.98 Å (164° apart), 3 La (1 at 2.48, 1 at 2.73 and 1 at 3.03 Å) and 1 Sr at 2.79 Å"}, "shortest_distances_of_other_pairs_Å": {"La–Mn": 3.3, "Sr–Mn": 3.34, "Sr–La": 3.87, "Mn–Mn": 3.87, "La–La": 3.91}, "lowest_mixture_of_other_formulas": [{"formula": "Sr3La5Mn8O24", "space_group": "C2", "share_of_atoms": 0.667, "formation_energy_eV_per_atom": -2.863, "structure_is_from": "the Materials Project"}, {"formula": "SrLa3Mn4O12", "space_group": "R-3c", "share_of_atoms": 0.333, "formation_energy_eV_per_atom": -2.919, "structure_is_from": "the Materials Project"}], "energy_above_that_mixture_meV_per_atom": -2}, "notes_on_the_results": {"notes": ["Through its 12 O, Sr shares faces with 6 La and 8 Mn, and corners with 6 Sr and 6 La. Through its 12 O, La shares faces with 3 Sr, 3 La and 8 Mn, and corners with 3 Sr and 9 La. Through its 6 O, Mn1 shares faces with 2 Sr and 6 La, and corners with 6 Mn (Mn–O–Mn 164°). Through its 6 O, Mn2 shares faces with 3 Sr and 5 La, and corners with 6 Mn (Mn–O–Mn 164 to 168°).", "Another structure of this formula, one from the Materials Project in space group P-3m1, lies 13 meV per atom above the crystal.", "The relaxed crystal is itself among the listed phases, one from Alexandria.", "The Mn ions lie on a symmetry axis and, by a rough count from the net moment, may have their d level partly filled, and no run started from a Jahn–Teller distortion that alternates from ion to ion. So r²SCAN+U could have missed a gap that needs such a distortion, or an order of the orbitals or charges.", "Occupations of the d shells' natural orbitals, out of 1 for each spin, with U = 1.7 eV on Mn: Mn1, majority 1.00, 0.99 × 2, 0.66 × 2 and minority 0.23 × 2, 0.09 × 3; Mn2, majority 1.00 × 2, 0.99, 0.69 × 2 and minority 0.21 × 2, 0.09 × 3.", "The electrons with a U may settle in several states, and this is the lowest that a search found in this cell.", "The crystal comes out as a metal with its U, which suits insulators: a U favours moments, and an order of charges or orbitals that would open a gap can be missed."]}, "run_times": {"relaxation_and_ground_state": ["The learned potential PET-OMat, first guess at the structure, which DFT may not use (30 atoms): 13 s on 4 vCPUs (AMD EPYC).", "r²SCAN+U single point, 12 runs (30 atoms, 36 k-points, spin-polarised): from 15 s (light settings) to 61 s on 4 vCPUs (AMD EPYC), summing to 8.1 min.", "r²SCAN+U single point, 16 runs (spin-polarised): from 11 s (30 atoms, 72 k-points, light settings) to 1.7 min (120 atoms, 48 k-points, light settings) on 16 vCPUs (AMD EPYC), summing to 7.5 min.", "r²SCAN+U search for the lowest filling of the orbitals, 2 runs (30 atoms, 9 k-points, spin-polarised, light settings): 17 s to 2.7 min each on 4 vCPUs (AMD EPYC).", "r²SCAN+U relaxation, 4 runs (30 atoms, spin-polarised): from 29 s (144 k-points, 6 steps) to 76 s (144 k-points, 9 steps) on 16 vCPUs (AMD EPYC), summing to 3.4 min.", "r²SCAN+U single point with band energies, 2 runs (30 atoms, 243 k-points, spin-polarised): 39 s (bands at 30 k-points) and 48 s (bands at 69 k-points) on 16 vCPUs (AMD EPYC).", "Together these used 4.0 vCPU-hours."]}}